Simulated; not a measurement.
{"formula": "CoPdO2", "space_group": "R-3m", "property": "vacancy", "of": {"defect": "Pd vacancy", "charge": 0}, "method": {"name": "r²SCAN+U (U = 2.3 eV on Co) supercell, relaxed in a fixed cell", "program": "dft"}, "notes": ["It is in a supercell of 72 atoms that repeats every 9.3 Å.", "No start put an electron or a hole on a chosen atom, so a lower state in which one is trapped may have been missed.", "In the compound the chemical potential of Pd is at most its element's, and wherever it is lower, the vacancy costs less by as much."], "caution": "Some of these results are doubtful; see the notes after them.", "values": {"formation_energy_with_its_atom_put_in_its_element_eV": 1.68, "the_same_with_no_atom_moved_eV": 1.76, "element_as": "fcc Pd (space group Fm-3m, ferromagnetic in r²SCAN+U, unlike the real metal; the moments lower it by about 10 meV per atom)", "change_of_net_moment_muB": 0.0}, "structure": {"cell": {"a": 2.829, "c": 17.763}, "sites": [["Co", "3a", 0, 0, 0], ["Pd", "3b", 0, 0, 0.5], ["O", "6c", 0, 0, 0.3877]], "relaxed_in": "r²SCAN+U (U = 2.3 eV on Co)", "starting_structure": "a calculated one from the Materials Project"}, "ground_state": {"method": "r²SCAN+U", "program": "dft", "energy_above_hull_meV_per_atom": 0, "magnetic_order": "none"}, "notes_on_the_results": {"notes": ["Relaxing moves the nearest atoms: 2 O by under 0.01 Å on average.", "The defect shifts the Fermi level of so small a cell, so the energy can lie 0.5 eV above a lone defect's.", "A learned potential (PET-OMat) gave DFT its first guess, and found no other low minimum by pushing the atoms around this vacancy.", "The remaining notes are on the crystal's structure and ground state.", "The crystal comes out as a metal with its U, which suits insulators: a U favours moments, and an order of charges or orbitals that would open a gap can be missed."]}, "run_times": {"this_property": ["The learned potential PET-OMat, relaxations of a supercell with a vacancy (71 atoms, 1 defect position): 50 s on 16 vCPUs (AMD EPYC).", "r²SCAN+U relaxation in a fixed cell, 2 runs (3×3×3 k-mesh, 4 steps): 3.0 min (72 atoms) and 6.7 min (71 atoms) on 16 vCPUs.", "r²SCAN+U single point, 4 runs: from 28 s (4 atoms, 4,410 k-points) to 7.8 min (71 atoms, 3×3×3 k-mesh, spin-polarised) on 16 vCPUs, summing to 18 min.", "r²SCAN+U single point (4 atoms, 486 k-points): 25 s on 4 vCPUs (Intel Xeon).", "r²SCAN+U single point (71 atoms, 245 k-points): 5.8 min on 32 vCPUs (AMD EPYC).", "Together these used 11 vCPU-hours.", "Its runs, timed or not, include those on the perfect crystal, but not any shared ones behind its element's energy."]}}